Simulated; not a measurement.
{"formula": "Fe(IO3)3", "space_group": "P6_3", "property": "relaxed structure and formation energy", "method": {"name": "r²SCAN", "program": "our DFT code", "known_error": "On oxides and halides in our tests, it missed measured formation enthalpies by 0.07 eV per atom and volumes by 1% on average. Its competing phases and elements may have used any of our builds. Put on one zero, their energies agreed within 0.13 meV per atom in nine of ten, but about one magnetic run in fifty ended in another state."}, "notes": ["A learned potential took the relaxation's first steps, and DFT finished it. No distortion of lower symmetry was looked for, except any that an order of spins or orbitals brings, so the crystal may be unstable against one.", "The values with spin–orbit coupling rest on a further run, with no atom moved and the spins started along c. All the others leave it out. In our tests on six compounds, our DFT code and VASP differed by 0.01 eV per atom on average in the coupling's effect on the formation energy.", "The hull is built from a list of measured and predicted phases of these elements, in the same method. Most of those were relaxed by a learned potential and then loosely by DFT, which in a few left the potential's cell as it was.", "In our tests the cohesive energies of 22 transition metals missed by 0.4 eV per atom on average, and a compound carries its elements' errors in proportion.", "A label such as O1 counts that element's sites, in the structure's order.", "Our list of phases has no other structure of this formula, so none was compared.", "r²SCAN can choose the wrong magnetic order, or give one to a crystal that really has none."], "caution": "Some of these results are doubtful; see the notes after them.", "structure": {"cell": {"a": 9.277, "c": 5.251}, "sites": [["Fe", "2b", "1/3", "2/3", 0], ["I", "6c", 0.0216, 0.3363, 0.3621], ["O", "6c", 0.0503, 0.2229, 0.1112], ["O", "6c", 0.1273, 0.5466, 0.2169], ["O", "6c", 0.1885, 0.7115, 0.7705]], "relaxed_in": "r²SCAN", "before_relaxation": {"source": "a calculated one from the Materials Project", "space_group": "P6_3", "cell": {"a": 9.248, "c": 5.201}, "sites": [["Fe", "2b", "1/3", "2/3", 0], ["I", "6c", 0.0217, 0.336, 0.3658], ["O", "6c", 0.0519, 0.2234, 0.1124], ["O", "6c", 0.1265, 0.5464, 0.218], ["O", "6c", 0.1883, 0.7122, 0.7693]]}}, "values": {"formation_energy_eV_per_atom": -0.542, "energy_above_hull_meV_per_atom": 0, "cohesive_energy_eV_per_atom": 3.16, "band_gap_eV": 1.98, "gap_is_direct": false, "least_direct_gap_eV": 2.05, "density_g_per_cm3": 4.93, "volume_Å3_per_atom": 15.05, "magnetic_order": "antiferromagnetic", "kind_of_order_is_decided_in_this_method": true, "net_moment_μB_per_formula_unit": 0.0, "formation_energy_with_spin_orbit_eV_per_atom": -0.528, "band_gap_with_spin_orbit_eV": 1.97, "dimensions_of_bonding": 3, "is_polar": true, "nearest_neighbours_Å": {"I–O": 1.79, "Fe–O": 2.0}, "neighbours": {"Fe": "6 O (3 at 2.00 and 3 at 2.02 Å) [FeO₆ octahedron, angles 85 to 98°]", "I": "3 O (1 at 1.79, 1 at 1.83 and 1 at 1.85 Å) [IO₃ trigonal pyramid]", "O1": "1 I at 1.79 Å", "O2": "1 I at 1.85 Å and 1 Fe at 2.02 Å (I–O–Fe 132°)", "O3": "1 I at 1.83 Å and 1 Fe at 2.00 Å (I–O–Fe 122°)"}, "lowest_mixture_of_other_formulas": [{"formula": "I2O5", "space_group": "P2_1/c", "share_of_atoms": 0.808, "formation_energy_eV_per_atom": -0.221, "structure_is_from": "the Materials Project"}, {"formula": "Fe2O3", "space_group": "R-3c", "share_of_atoms": 0.192, "formation_energy_eV_per_atom": -1.688, "structure_is_from": "the Materials Project"}], "energy_above_that_mixture_meV_per_atom": -38}, "measured": ["The measured optical gap is 2.1 eV, taken as an indirect gap, at an unstated temperature, by optical absorption, taken here to be of the form with space group P6_3 (Liang et al., Inorganic Chemistry Frontiers, 2021).", "Measured on Fe(IO3)3 (phase not stated): density 4.8 g/cm³ (293 K)."], "notes_on_the_results": {"notes": ["Through its 6 O, Fe shares corners with 6 I. Through its 3 O, I shares corners with 2 Fe.", "The formation energy is relative to ferromagnetic bcc Fe, solid I₂ and O₂ molecules.", "The relaxed crystal is itself among the listed phases, one from the Materials Project, and the Materials Project or the COD lists a sample in its space group.", "The band gap is indirect, from a point near k = (0.33, 0.3, 0.25) to Γ. The least direct gap lies at a point near k = (0.34, 0.32, 0.31). Here k is in the reciprocal axes of the conventional cell.", "Without a U, the gap in r²SCAN of a compound with moments on an open d shell can be several times too narrow."]}, "run_times": {"relaxation_and_ground_state": ["The learned potential PET-OMat, first guess at the structure, which DFT may not use (26 atoms): 13 s on 4 vCPUs (AMD EPYC).", "Our DFT code, r²SCAN single point, 3 runs (26 atoms, 45 k-points): from 19 s (light settings) to 47 s (spin-polarised) on 4 vCPUs (AMD EPYC), summing to 96 s.", "Our DFT code, r²SCAN single point, 8 runs (spin-polarised): from 12 s (26 atoms, 45 k-points, light settings) to 43 s (52 atoms, 40 k-points, light settings) on 16 vCPUs (AMD EPYC), summing to 3.4 min.", "Our DFT code, r²SCAN relaxation (26 atoms, 45 k-points, spin-polarised, 8 steps): 34 s on 16 vCPUs (AMD EPYC).", "Our DFT code, r²SCAN single point with band energies, 4 runs (26 atoms, spin-polarised): from 27 s (36 k-points, bands at 17 k-points) to 92 s (112 k-points, bands at 84 k-points) on 16 vCPUs (AMD EPYC), summing to 4.3 min.", "Our DFT code, r²SCAN+SOC single point with band energies (26 atoms, 36 k-points, bands at 17 k-points): 4.9 min on 16 vCPUs (AMD EPYC).", "Together these used 3.6 vCPU-hours."]}}